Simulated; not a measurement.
{"formula": "La3Ga2", "space_group": "P4/mbm", "property": "electric field gradients and quadrupole couplings", "method": {"name": "r²SCAN", "program": "dft", "known_error": "In our tests on 74 crystals, 83 quadrupole couplings of various elements lay typically 10% from the measured ones, and within 25% four times in five, though small ones can be far off."}, "notes": ["The gradients are for atoms at rest. Vzz is the tensor's principal value of largest size. A coupling is the size of eQVzz/h, for the isotope's tabulated quadrupole moment Q (Stone, IAEA, INDC(NDS)-0833, 2021). A site's number counts its element's sites in the structure's order."], "caution": "Some of these results are doubtful; see the notes after them.", "values": {"sites": {"La1": {"Vzz_1e21_V_per_m2": 9.52, "asymmetry": 0.0, "isotope": "139La", "quadrupole_coupling_size_MHz": 47.4, "highest_NQR_line_MHz": 10.2}, "La2": {"Vzz_1e21_V_per_m2": 14.1, "asymmetry": 0.05, "isotope": "139La", "quadrupole_coupling_size_MHz": 70.1, "highest_NQR_line_MHz": 15.0}, "Ga": {"Vzz_1e21_V_per_m2": -0.98, "asymmetry": 0.2, "Vzz_axis": "along c", "isotope": "69Ga", "quadrupole_coupling_size_MHz": 4.05, "highest_NQR_line_MHz": 2.04}}}, "structure": {"cell": {"a": 7.966, "c": 4.71}, "sites": [["La", "2a", 0, 0, 0], ["La", "4h", 0.1729, 0.6729, 0.5], ["Ga", "4g", 0.3856, 0.8856, 0]], "relaxed_in": "r²SCAN", "starting_structure": "a calculated one from the Alexandria database"}, "ground_state": {"method": "r²SCAN", "program": "dft", "energy_above_hull_meV_per_atom": 25, "magnetic_order": "none"}, "notes_on_the_results": {"notes": ["By Löwdin's projections, Ga's p orbital along the axis of Vzz holds 0.84 electrons, and the two across it 0.78 each on average. These counts move charge from anions to cations, so they compare only between sites with like neighbours, and to about 0.03 electron. In our tests an imbalance of under 0.2 electron followed the gradient poorly.", "At La1 and La2, a coarser mesh of k-points may change the gradient by up to a quarter, or by 0.04 × 10²¹ V/m² where it is small.", "The remaining notes are on the crystal's structure and ground state.", "Another structure of this formula, one built by analogy with a form of Eu₃Ga₂, in space group C2/c, lies 24 meV per atom below the crystal."]}, "run_times": {"this_property": ["r²SCAN single point with electric field gradients, 2 runs (10 atoms): 7 s (648 k-points) and 28 s (1,408 k-points) on 16 vCPUs.", "r²SCAN single point (10 atoms, 300 k-points): 50 s on 4 vCPUs (Intel Xeon).", "Together these used 13 vCPU-minutes."]}}